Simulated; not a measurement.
{"formula": "Ag2NiO3", "space_group": "P-3m1", "property": "band gap", "method": {"name": "HSE06, without phonons or spin–orbit coupling", "program": "dft", "known_error": "In our tests HSE06 and r²SCAN disagreed on which magnets are half-metals, as on Co₂MnSi and Co₂FeSi, and we have no test of one spin's gap against measurement."}, "notes": ["HSE06 exaggerates a metal's splitting of the spins, and can make a half-metal of one that really has no such gap, or no moments.", "The calculation keeps the crystal's symmetry, so it could miss a gap that needs orbitals or charges to order, or atoms to pair.", "The remaining notes are on the crystal's structure and ground state.", "A non-collinear magnetic order, of which none was calculated, may be lower.", "r²SCAN+U can choose the wrong magnetic order, or give one to a crystal that really has none."], "caution": "The crystal's structure or ground state is in some doubt; see the notes after the results.", "values": {"band_gap_eV": 0.0, "gap_of_one_spin_eV": 2.63, "sizes_of_the_largest_moments_within_atomic_spheres_μB": {"Ni": 1.51, "O": 0.67, "Ag": 0.31}}, "structure": {"cell": {"a": 3.053, "c": 8.335}, "sites": [["Ag", "2d", "1/3", "2/3", 0.3219], ["Ni", "1a", 0, 0, 0], ["O", "1b", 0, 0, 0.5], ["O", "2d", "1/3", "2/3", 0.8746]], "relaxed_in": "r²SCAN+U (U = 2.4 eV on Ni)", "starting_structure": "a calculated one from the Open Quantum Materials Database"}, "ground_state": {"method": "r²SCAN+U", "program": "dft", "energy_above_hull_meV_per_atom": 127, "band_gap_eV": 0.0, "magnetic_order": "ferrimagnetic"}, "notes_on_the_results": {"notes": ["It is a half-metal in HSE06: the spin of the negative moments has a gap of 2.63 eV, with the Fermi level about 0.8 eV above the gap's lower edge.", "In r²SCAN+U it is a half-metal too.", "The remaining notes are on the crystal's structure and ground state.", "The crystal comes out as a metal with its U, which suits insulators: a U favours moments, and an order of charges or orbitals that would open a gap can be missed."]}, "run_times": {"this_property": ["HSE06 single point with band energies, 2 runs (6 atoms, 243 k-points, bands at 9 k-points, spin-polarised): 32 to 34 s each on 16 vCPUs (AMD EPYC).", "PBEsol+U single point, 2 runs (6 atoms, 50 k-points, spin-polarised): 4 to 5 s each on 4 vCPUs (AMD EPYC).", "PBEsol+U search for the lowest filling of the orbitals (6 atoms, 50 k-points, spin-polarised, light settings): 3 s on 4 vCPUs (AMD EPYC).", "Together these used 18 vCPU-minutes."]}}